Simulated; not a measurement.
{"formula": "Ba4Mn3ZrO12", "space_group": "R-3m", "property": "lattice thermal conductivity", "of": {"temperature_K": 600}, "method": {"name": "the phonons' Boltzmann equation with three-phonon, four-phonon and isotope scattering but none by spins, and wave-like tunnelling between branches, on forces from r²SCAN+U", "program": "The DFT code, phono3py 4.13 and FourPhonon 1.3, with our own scripts for the force constants", "known_error": "In our test of r²SCAN near 300 K on 44 crystals that are bonded in three dimensions, it lay typically 13% above single crystals' measured values and 50% above polycrystals', and one in ten was off by a factor of 2. None of those was a metal or a magnet, or held hydrogen."}, "notes": ["The crystal is taken as perfectly ordered, and any mixing of its elements on one kind of site, as in a solid solution, would usually lower the conductivity, and greatly if their masses differ widely.", "The conductivity is a mean over directions, for the perfect lattice as it is at 0 K, whether or not that survives to this temperature.", "The force constants were fitted to the forces in 36 randomly displaced supercells, with Born charges found by perturbation theory with PBEsol+U, on the crystal as relaxed in that, with a U of 3.9 eV on Mn.", "The forces are those of the antiferromagnetic state that was calculated, at 0 K. Heat that the spins carry is left out, and so is their scattering of phonons. That scattering would lower the lattice's part, above all where the spins are disordered. In our test at 300 K, MnF₂, MnO and MnTe, and NiO and Fe₂O₃ with a U, came out at 0.7 to 1.4 times their measured conductivities, but Cr₂O₃ at 3.4 times.", "The strongest bonds set the cubic forces' share, which says little of a loosely held atom.", "The carriers' medians are weighted by the heat that each mode carries, and that of the free path needn't be the product of the other two. These medians follow whichever modes still carry the heat, so more scattering can raise them.", "Branches are counted from the lowest at each wavevector.", "The phonons' mesh has 441 wavevectors, and a listed mode's share of the heat is that of all its equivalent wavevectors together. The modes nearest Γ also stand for the longer waves that the mesh misses, so their shares, and those of the lowest frequencies, depend on the mesh.", "Tunnelling between branches is in the conductivity, and is left out of the shares of the heat and of the medians.", "An element's sites are numbered in the order in which the structure lists them.", "The heat capacity and the diffusivity too are the vibrations' alone.", "Wavevectors q are in the reciprocal axes of the conventional cell.", "The remaining notes are on the crystal's structure and ground state.", "In our tests on oxides, the gap in r²SCAN with a U missed measured ones by 0.5 eV on average, and was about as often too wide as too narrow.", "r²SCAN+U can choose the wrong magnetic order, or give one to a crystal that really has none."], "structure": {"cell": {"a": 5.742, "c": 28.176}, "sites": [["Ba", "6c", 0, 0, 0.2147], ["Ba", "6c", 0, 0, 0.3705], ["Mn", "3a", 0, 0, 0], ["Mn", "6c", 0, 0, 0.0887], ["Zr", "3b", 0, 0, 0.5], ["O", "18h", 0.1466, 0.8534, 0.9569], ["O", "18h", 0.1606, 0.8394, 0.1245]], "relaxed_in": "r²SCAN+U (U = 1.7 eV on Mn)", "starting_structure": "a calculated one from the Open Quantum Materials Database"}, "values": {"conductivity_W_per_m_K": 2.9, "conductivity_by_axis_W_per_m_K": {"a": 2.7, "b": 2.7, "c": 3.1}, "isotopically_pure_conductivity_W_per_m_K": 2.9, "conductivity_in_100_nm_grains_W_per_m_K": 2.4, "conductivity_by_axis_within_one_100_nm_grain_W_per_m_K": {"a": 2.3, "b": 2.3, "c": 2.7}, "frequency_below_which_heat_is_carried_in_100_nm_grains_cm-1": {"50%": 76, "90%": 316}, "percent_of_heat_by_the_lowest_three_branches_in_100_nm_grains": 50, "lattice_thermal_diffusivity_mm2_per_s": 0.99, "isochoric_heat_capacity_MJ_per_m3_K": 2.89, "heat_carriers": {"median_free_path_nm": 13, "median_speed_km_per_s": 2.9, "median_lifetime_ps": 5.2, "percent_of_heat_capacity_that_carries_half_the_heat": 0.8}, "frequency_below_which_heat_is_carried_cm-1": {"50%": 63, "90%": 294}, "percent_of_heat_by_frequency_cm-1": {"0 to 50": 27, "50 to 100": 38, "100 to 150": 8, "150 to 200": 8, "200 to 250": 5, "250 to 300": 4, "300 to 350": 3, "350 to 400": 2, "400 to 450": 2, "over 450": 3}, "percent_of_heat_by_branch": {"1": 17, "2": 18, "3": 24, "4": 2, "5": 1, "6": 1, "7 to 60": 37}, "modes_that_carry_the_most_heat": [{"branch": 3, "at": "q = (1/7, 0, 0)", "equivalent_wavevectors": 6, "frequency_cm-1": 57, "speed_km_per_s": 5.5, "lifetime_ps": 10, "percent_of_heat": 6.2}, {"branch": 3, "at": "q = (0, 1/7, 1/3)", "equivalent_wavevectors": 6, "frequency_cm-1": 60, "speed_km_per_s": 5.4, "lifetime_ps": 8.5, "percent_of_heat": 4.2}, {"branch": 3, "at": "q = (1/7, 0, 1/3)", "equivalent_wavevectors": 6, "frequency_cm-1": 60, "speed_km_per_s": 5.3, "lifetime_ps": 8.4, "percent_of_heat": 4.1}, {"branch": 3, "at": "q = (0, 0, 1/3)", "equivalent_wavevectors": 2, "frequency_cm-1": 26, "speed_km_per_s": 6.5, "lifetime_ps": 40, "percent_of_heat": 3.7}, {"branch": 2, "at": "q = (1/7, 0, 0)", "equivalent_wavevectors": 6, "frequency_cm-1": 34, "speed_km_per_s": 3.3, "lifetime_ps": 16, "percent_of_heat": 3.4}, {"branch": 2, "at": "q = (1/7, 0, 1/3)", "equivalent_wavevectors": 6, "frequency_cm-1": 35, "speed_km_per_s": 3.3, "lifetime_ps": 13, "percent_of_heat": 2.3}, {"branch": 1, "at": "q = (1/7, 0, 1/3)", "equivalent_wavevectors": 6, "frequency_cm-1": 34, "speed_km_per_s": 3.5, "lifetime_ps": 11, "percent_of_heat": 2.3}, {"branch": 2, "at": "q = (0, 1/7, 1/3)", "equivalent_wavevectors": 6, "frequency_cm-1": 35, "speed_km_per_s": 3.3, "lifetime_ps": 12, "percent_of_heat": 2.3}], "heat_capacity_weighted_anharmonic_linewidth_percent_of_frequency": 3.1, "cubic_forces_at_classical_thermal_displacements_percent_of_harmonic": 20, "four_phonon_percent_of_heat_carrying_phonons_scattering": 13, "tunnelling_percent_of_conductivity": 19}, "ground_state": {"method": "r²SCAN+U", "program": "dft", "energy_above_hull_meV_per_atom": 0, "magnetic_order": "antiferromagnetic"}, "notes_on_the_results": {"notes": ["The conductivity would be 13% higher without four-phonon scattering, and unchanged in the relaxation-time approximation.", "Our own correction for the longest sound waves, which phono3py's mesh samples poorly, gives 10% of the conductivity.", "The grains' walls are taken to scatter every phonon. The conductivity in grains includes 0.56 W/(m K) of tunnelling, which was calculated again with the walls' scattering added to the modes' widths. The values by axis within one grain include tunnelling.", "Tunnelling isn't calculated again for the mean values without four-phonon scattering and with one isotope of each element, but is held at 0.56 W/(m K).", "By the fitted force constants, the lowest optical mode at Γ is 90 cm⁻¹, moving the atoms mostly perpendicular to c, with 82% of its kinetic energy on Ba (57% on Ba2 and 25% on Ba1); and the lowest mode of the waves that double the cell, at q = (0, 0, 3/2), is 45 cm⁻¹, moving the atoms mostly perpendicular to c, with 51% of its kinetic energy on Ba (45% on Ba1), 21% on O (17% on O2), 16% on Zr and 12% on Mn (12% on Mn2). A mode can be low because its atoms are heavy, so these shares needn't show which atom is held most loosely.", "A separate calculation of its harmonic spectrum, by frozen waves, found no imaginary mode at its own wavevectors."]}, "run_times": {"this_property": ["Drawing of randomly displaced supercells: 3 s on 4 vCPUs (AMD EPYC).", "r²SCAN+U single point, 40 runs (spin-polarised): from 32 s (120 atoms, 3 k-points) to 2.3 min (200 atoms, 4 k-points) on 16 vCPUs, summing to 53 min.", "PBEsol+U single point (40 atoms, 16 k-points, spin-polarised): 19 s on 4 vCPUs (AMD EPYC).", "PBEsol+U single point (40 atoms, 100 k-points, spin-polarised): 15 s on 16 vCPUs (AMD EPYC).", "PBEsol+U relaxation (40 atoms, 16 k-points, spin-polarised, 6 steps): 16 s on 16 vCPUs (AMD EPYC).", "PBEsol+U single point with band energies, 2 runs (40 atoms, 100 k-points, spin-polarised): 25 s (bands at 22 k-points) and 32 s (bands at 35 k-points) on 16 vCPUs (AMD EPYC).", "PBEsol+U DFPT permittivity and Born charges with their ground state (40 atoms, 49 k-points, further k-points of its own for the field's response, spin-polarised): 2.1 min on 16 vCPUs (AMD EPYC).", "phono3py and FourPhonon, phonon Boltzmann transport with three-phonon scattering and randomly sampled four-phonon processes, after a fit of force constants to given forces (20 atoms, 441 three-phonon q-points): 7.4 min on 16 vCPUs (AMD EPYC).", "Together these used 17 vCPU-hours."]}}